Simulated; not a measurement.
{"series": "The ions of MMe3(NHMe2), in the gas", "what_changes": "the central atom, M", "about": "These values are gathered from the members' own records, and the series may have further members that aren't given here. A pair of members is compared in the methods that have both. The methods disagree on it if two put it in opposite orders, each by more than any stated margin, and it's otherwise too close to tell if one is within that margin. Signs are counted likewise. A percentage is null where the mean size is within the margin. Agreement between methods doesn't show that they're right.", "quantities": [{"quantity": "the vertical ionisation energy, in eV", "methods_and_checks": ["Single points in PySCF, in a triple-zeta basis with diffuse functions (quadruple zeta for CCSD(T)), on ωB97X-D3(BJ) structures, with a shared spin–orbit shift and, unless the value is vertical, zero-point energy. A member may never have been made. The check that follows covers only the members that are marked as within it. On 58 measured vertical ionisation energies of main-group molecules (all closed-shell, and mostly halides, hydrides and organics), ωB97M-V is off by a mean of 0.14 eV (1.3%), which passes the limit of 3% that was set beforehand, as do its trends."], "members": [{"member": "BMe3(NHMe2)", "ωB97M-V": 9.41, "PBE0-D3(BJ)": 9.16, "r²SCAN-D4": 9.01, "B2GP-PLYP-D3(BJ)": 9.37, "CCSD(T)": 9.54}, {"member": "AlMe3(NHMe2)", "ωB97M-V": 8.88, "PBE0-D3(BJ)": 8.58, "r²SCAN-D4": 8.41, "B2GP-PLYP-D3(BJ)": 8.84, "CCSD(T)": 9.0}, {"member": "GaMe3(NHMe2)", "ωB97M-V": 8.75, "PBE0-D3(BJ)": 8.49, "r²SCAN-D4": 8.34, "B2GP-PLYP-D3(BJ)": 8.67, "CCSD(T)": 8.82}, {"member": "InMe3(NHMe2)", "ωB97M-V": 8.42, "PBE0-D3(BJ)": 8.14, "r²SCAN-D4": 7.98, "B2GP-PLYP-D3(BJ)": 8.28, "CCSD(T)": 8.43}], "agreement": {"margin": 0.05, "all methods": {"on_each_member's_sign": {"agree": 4, "disagree": 0}, "on_each_pair's_order": {"agree": 6, "disagree": 0}}, "PBE0-D3(BJ) against ωB97M-V": {"on_each_member's_sign": {"agree": 4, "disagree": 0}, "on_each_pair's_order": {"agree": 6, "disagree": 0}, "mean_difference": -0.272, "mean_absolute_difference_as_percent_of_the_mean_size": 3.1, "mean_absolute_difference_in_changes_between_members_as_percent_of_their_mean_size": 5.5}, "r²SCAN-D4 against ωB97M-V": {"on_each_member's_sign": {"agree": 4, "disagree": 0}, "on_each_pair's_order": {"agree": 6, "disagree": 0}, "mean_difference": -0.43, "mean_absolute_difference_as_percent_of_the_mean_size": 4.9, "mean_absolute_difference_in_changes_between_members_as_percent_of_their_mean_size": 7.7}, "B2GP-PLYP-D3(BJ) against ωB97M-V": {"on_each_member's_sign": {"agree": 4, "disagree": 0}, "on_each_pair's_order": {"agree": 6, "disagree": 0}, "mean_difference": -0.075, "mean_absolute_difference_as_percent_of_the_mean_size": 0.8, "mean_absolute_difference_in_changes_between_members_as_percent_of_their_mean_size": 11.0}, "CCSD(T) against ωB97M-V": {"on_each_member's_sign": {"agree": 4, "disagree": 0}, "on_each_pair's_order": {"agree": 6, "disagree": 0}, "mean_difference": 0.0825, "mean_absolute_difference_as_percent_of_the_mean_size": 0.9, "mean_absolute_difference_in_changes_between_members_as_percent_of_their_mean_size": 13.2}}}, {"quantity": "the adiabatic ionisation energy, in eV", "methods_and_checks": ["Single points in PySCF, in a triple-zeta basis with diffuse functions (quadruple zeta for CCSD(T)), on ωB97X-D3(BJ) structures, with a shared spin–orbit shift and, unless the value is vertical, zero-point energy. A member may never have been made. Each ion has the lowest form that any start reached. Other isomers weren't searched for, and may lie lower. The check that follows covers only the members that are marked as within it. On 34 measured adiabatic ionisation energies of main-group molecules (mostly small hydrides, halides and alkyls, and none of Ga, In, Sn or Zn), ωB97M-V is off by a mean of 0.16 eV (1.6%), which passes the limit of 3% that was set beforehand, as do its trends."], "members": [{"member": "BMe3(NHMe2)", "ωB97M-V": 8.19, "PBE0-D3(BJ)": 8.06, "r²SCAN-D4": 7.94, "B2GP-PLYP-D3(BJ)": 8.12, "CCSD(T)": 8.27}, {"member": "AlMe3(NHMe2)", "ωB97M-V": 7.87, "PBE0-D3(BJ)": 7.71, "r²SCAN-D4": 7.62, "B2GP-PLYP-D3(BJ)": 7.79, "CCSD(T)": 7.92}, {"member": "GaMe3(NHMe2)", "ωB97M-V": 7.69, "PBE0-D3(BJ)": 7.55, "r²SCAN-D4": 7.45, "B2GP-PLYP-D3(BJ)": 7.61, "CCSD(T)": 7.75}, {"member": "InMe3(NHMe2)", "ωB97M-V": 7.41, "PBE0-D3(BJ)": 7.23, "r²SCAN-D4": 7.12, "B2GP-PLYP-D3(BJ)": 7.28, "CCSD(T)": 7.43}], "agreement": {"margin": 0.05, "all methods": {"on_each_member's_sign": {"agree": 4, "disagree": 0}, "on_each_pair's_order": {"agree": 6, "disagree": 0}}, "PBE0-D3(BJ) against ωB97M-V": {"on_each_member's_sign": {"agree": 4, "disagree": 0}, "on_each_pair's_order": {"agree": 6, "disagree": 0}, "mean_difference": -0.152, "mean_absolute_difference_as_percent_of_the_mean_size": 2.0, "mean_absolute_difference_in_changes_between_members_as_percent_of_their_mean_size": 6.7}, "r²SCAN-D4 against ωB97M-V": {"on_each_member's_sign": {"agree": 4, "disagree": 0}, "on_each_pair's_order": {"agree": 6, "disagree": 0}, "mean_difference": -0.257, "mean_absolute_difference_as_percent_of_the_mean_size": 3.3, "mean_absolute_difference_in_changes_between_members_as_percent_of_their_mean_size": 6.0}, "B2GP-PLYP-D3(BJ) against ωB97M-V": {"on_each_member's_sign": {"agree": 4, "disagree": 0}, "on_each_pair's_order": {"agree": 6, "disagree": 0}, "mean_difference": -0.09, "mean_absolute_difference_as_percent_of_the_mean_size": 1.2, "mean_absolute_difference_in_changes_between_members_as_percent_of_their_mean_size": 7.1}, "CCSD(T) against ωB97M-V": {"on_each_member's_sign": {"agree": 4, "disagree": 0}, "on_each_pair's_order": {"agree": 6, "disagree": 0}, "mean_difference": 0.0525, "mean_absolute_difference_as_percent_of_the_mean_size": 0.7, "mean_absolute_difference_in_changes_between_members_as_percent_of_their_mean_size": 7.5}}}, {"quantity": "the peak of the total cross section for ionisation by electrons, in Å²", "methods_and_checks": ["The binary-encounter-Bethe (BEB) model, on PySCF's Hartree–Fock orbitals with its threshold moved to DFT's ionisation energy, or on G₀W₀'s levels from ωB97X-D3(BJ). Both have core potentials beyond Ne. On 13 measured peak cross sections of main-group molecules (etchants, CO2 and halides of Si, Ga, Ge and Sn), BEB on Hartree–Fock's levels is off by a mean of 1.54 Å² (20.6%), and it misses the limits that were set beforehand (20% in values, 50% in their differences, and 85% of those with the right sign). On those 13, BEB on G₀W₀'s levels is off by 22.7%, and misses the limits too. On 7 more (alcohols, oxides of nitrogen and C2H2), which are too few to judge, the two are off by 12.5% and 20.6%, or 16.1% and 19.5% with a rough value for SiMe4."], "members": [{"member": "BMe3(NHMe2)", "BEB on Hartree–Fock's levels": 19.5, "BEB on G₀W₀'s levels": 21.3}, {"member": "AlMe3(NHMe2)", "BEB on Hartree–Fock's levels": 20.5, "BEB on G₀W₀'s levels": 22.3}, {"member": "GaMe3(NHMe2)", "BEB on Hartree–Fock's levels": 20.4, "BEB on G₀W₀'s levels": 22.1}, {"member": "InMe3(NHMe2)", "BEB on Hartree–Fock's levels": 21.6, "BEB on G₀W₀'s levels": 23.9}], "agreement": {"BEB on G₀W₀'s levels against BEB on Hartree–Fock's levels": {"on_each_member's_sign": {"agree": 4, "disagree": 0}, "on_each_pair's_order": {"agree": 6, "disagree": 0}, "mean_difference": 1.9, "mean_absolute_difference_as_percent_of_the_mean_size": 9.3, "mean_absolute_difference_in_changes_between_members_as_percent_of_their_mean_size": 28.1}}}, {"quantity": "the mean static electronic polarisability, in Å³", "methods_and_checks": ["ωB97M-V without its VV10 term, in PySCF, with all electrons in x2c-TZVPPall and diffuse functions. The polarisability is the electronic part alone, from the dipole in small static fields. The check that follows covers only the members that are marked as within it. On 16 measured polarisabilities (of hydrides, halides, three metallocenes and OsO4), ωB97M-V is off by a mean of 0.31 Å³ (3.6%), which passes the limit of 6% that was set beforehand, as do its trends."], "members": [{"member": "BMe3(NHMe2)", "ωB97M-V": 13.5}, {"member": "AlMe3(NHMe2)", "ωB97M-V": 15.1}, {"member": "GaMe3(NHMe2)", "ωB97M-V": 15.6}, {"member": "InMe3(NHMe2)", "ωB97M-V": 17.0}]}]}